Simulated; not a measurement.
{"formula": "CdMnIn4S8", "space_group": "P-4", "property": "magnetic ground state among collinear orders", "method": {"name": "r²SCAN+rVV10", "program": "dft", "known_error": "On insulators without a U in our tests, it told rightly whether a magnet has a net moment or is an antiferromagnet in 124 of 135, missed measured ordered moments by 0.4 μB on average, and gave an order to 9 of 22 that really have none. Its competing phases and elements may have used any of our builds. Put on one zero, their energies agreed within 0.13 meV per atom in nine of ten, but about one magnetic run in fifty ended in another state."}, "notes": ["The moments are spins alone, and a site's is that within a sphere whose radius is about 0.4 of its atom's shortest bond.", "Without a U, the gap in r²SCAN+rVV10 of a compound with moments on an open d shell can be several times too narrow."], "caution": "Some of these results are doubtful; see the notes after them.", "structure": {"cell": {"a": 5.612, "c": 11.108}, "sites": [["Cd", "1a", 0, 0, 0], ["Mn", "1d", 0.5, 0.5, 0.5], ["In", "1b", 0, 0, 0.5], ["In", "1c", 0.5, 0.5, 0], ["In", "2g", 0, 0.5, 0.252], ["S", "4h", 0.238, 0.2713, 0.8634], ["S", "4h", 0.2411, 0.7328, 0.6286]], "relaxed_in": "r²SCAN+rVV10", "starting_structure": "a calculated one, made by putting other elements into a structure from the Materials Project or the Crystallography Open Database and relaxing it with the learned potential PET-OMat"}, "values": {"magnetic_order": "antiferromagnetic", "kind_of_order_is_decided_in_this_method": true, "net_moment_μB_per_formula_unit": 0.0, "site_moments_μB": {"Mn": [4.2, -4.2]}, "list_of_orders": [{"order": "the ground state's order (spins opposed in half of the Mn–Mn pairs at 5.61 Å and all at 11.11 Å)", "energy_meV_per_magnetic_atom": -6.8}, {"order": "spins opposed in half of the Mn–Mn pairs at 5.61 Å and none at 11.11 Å", "energy_meV_per_magnetic_atom": -6.7}, {"order": "spins opposed in all of the Mn–Mn pairs at 5.61 Å and all at 11.11 Å", "energy_meV_per_magnetic_atom": -1.9}, {"order": "spins opposed in all of the Mn–Mn pairs at 5.61 Å and none at 11.11 Å", "energy_meV_per_magnetic_atom": -1.7}, {"order": "parallel spins", "energy_meV_per_magnetic_atom": 0}]}, "ground_state": {"method": "r²SCAN+rVV10", "program": "dft", "energy_above_hull_meV_per_atom": 60}, "notes_on_the_results": {"notes": ["By their coarse meshes of k-points, the list's energies can be several meV off.", "Spins are opposed in half of the Mn–Mn pairs at 5.61 Å and in all at 7.94 Å. The spins form alternating (101) layers, 5.0 Å apart.", "This is the lowest state found from six collinear starts. The list's distances and energies, per Mn, are from rougher runs with fewer k-points, on the structure relaxed from parallel spins. With the full k-points, and relaxed only where that promised a gain, this state lies 6.7 meV per Mn below parallel spins. Relaxing this order promised next to no gain, so its structure is the one to which the parallel start relaxed. The list leaves out further states, from −0.1 up."]}}